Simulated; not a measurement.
{"formula": "Sc2RuPtGa4", "space_group": "Amm2", "property": "Bader charges", "method": {"name": "r²SCAN, with Bader's analysis of the density", "program": "our DFT code", "known_error": "In our tests on over 100 crystals, our DFT code's and VASP's mean charges of an element differed by 0.01 e in the median, and by about 0.3 e at most, in perchlorates, where our DFT code's match a calculation with all the electrons."}, "notes": ["Sites are numbered by element in the order of the structure's list, and are given only where an element's atoms differ by 0.05 e or more.", "A Bader charge is not an oxidation state: in a salt it's usually smaller, and in an alloy it also counts how the atoms share the space.", "Our own script averages the atoms' charges, and gives any maximum of the density on a bond between two like atoms of a non-metal or metalloid to those atoms.", "Electrons between the atoms, as in an electride, count as an atom's unless the density has a maximum there.", "The values leave out spin–orbit coupling."], "values": {"mean_charges_e": {"Sc": 1.61, "Ru": -1.28, "Pt": -1.68, "Ga": -0.06}, "charges_of_unlike_sites_e": {"Ga1": -0.1, "Ga2": -0.02}, "mean_basin_volumes_Å3": {"Sc": 11.4, "Ru": 21.7, "Pt": 24.1, "Ga": 16.4}}, "structure": {"cell": {"a": 6.566, "b": 4.221, "c": 9.69}, "sites": [["Sc", "2a", 0, 0, 0], ["Sc", "2b", 0.5, 0, 0.1635], ["Ru", "2a", 0, 0, 0.2805], ["Pt", "2b", 0.5, 0, 0.8761], ["Ga", "4c", 0.1976, 0, 0.7091], ["Ga", "4c", 0.2981, 0, 0.4459]], "relaxed_in": "r²SCAN", "starting_structure": "a calculated one from the Open Quantum Materials Database"}, "ground_state": {"method": "r²SCAN", "program": "our DFT code", "energy_above_hull_meV_per_atom": 60, "magnetic_order": "none"}, "run_times": {"this_property": ["Our DFT code, r²SCAN single point with Bader charges (8 atoms, 750 k-points): 55 s on 4 vCPUs (AMD EPYC)."]}}